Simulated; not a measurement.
{"formula": "Ge", "space_group": "Fd-3m", "property": "point defect", "of": {"defect": "interstitial Cl"}, "method": {"name": "r²SCAN supercell at one k-point, searched from several starting structures in PBEsol, corrected for its size, and set against HSE06's band edges, with the energies of the states that are stable or nearly so from a larger supercell of 128 atoms", "program": "VASP 6.6.1, with our DFT code for the band edges and the permittivity, and pydefect 0.10.1 for the correction", "known_error": "This sort of defect wasn't checked systematically, but donors' levels deeper than 0.1 eV were 0.4 eV from measured ones on average, and anion vacancies' 0.6 eV; formation energies were 0.5 eV off for Schottky and Frenkel pairs, nearly all in halides, and a like calculation of neutral oxygen vacancies was 0.8 eV off; those tests had no larger supercell. This method failed a later check on impurities in Ge, which was that check's only host with a gap under 1 eV. It missed 7 of 21 measured levels, and we allowed at most a fifth. With each missed one put at a band edge, it was off by 24% of the gap on average, and a guess of mid-gap by 23%. That leaves out 9 more, which it hadn't settled or hadn't been run for."}, "notes": ["Charges from +1 to −1 were calculated, in a supercell of 54 atoms whose images lie 12.0 Å apart. There, at one mean-value k-point, away from Γ, VASP relaxed nine defect structures with PBEsol, and then, with r²SCAN, the best at each charge that the defect held. A relaxation stops, often at its first step in the second functional, once it is predicted to gain under 4 meV more in the first or 8 meV in the second, and that gain is counted. One that runs out of steps may have up to 50 meV left. The size correction (after Kumagai and Oba) uses a static permittivity of 17.5. Across a direct gap of only 0.37 eV that permittivity may be too large, and so the correction too small.", "Cl₂ is taken as no richer than at 1000 K and 1 bar, and all else is at 0 K."], "caution": "Some of these results are doubtful; see the notes after them.", "structure": {"origin_choice": 2, "cell": {"a": 5.673}, "sites": [["Ge", "8a", 0.125, 0.125, 0.125]], "relaxed_in": "r²SCAN", "starting_structure": "a measured one from the Crystallography Open Database"}, "values": {"host_band_gap_eV": 0.77, "stable_charges": [1, 0], "transition_levels": [{"charges": "+1/0", "above_valence_band_eV": 0.76, "below_conduction_band_eV": 0.0, "kind": "shallow donor"}], "formation_energy_with_fermi_level_at_valence_band_top_eV": {"+1": 2.76, "0": 3.52, "-1": 4.41}, "formation_energy_with_fermi_level_in_mid_gap_eV": 3.14, "growth_for_these_energies": {"favours_the_defect": "most", "chemical_potentials_from_elements_at_0_K_eV": {"Cl": -1.37}, "in_equilibrium_with": ["elemental Ge", "solid GeCl₄ from the Materials Project"]}}, "ground_state": {"method": "r²SCAN", "program": "our DFT code", "energy_above_hull_meV_per_atom": 0, "magnetic_order": "none"}, "notes_on_the_results": {"notes": ["Aligned by the mean electrostatic potential, HSE06's valence-band top lies 0.12 eV below r²SCAN's, and its conduction-band bottom 0.24 eV above r²SCAN's, whose gap is 0.41 eV with the supercell's settings. Unless it is said below, a deep level stays put while those edges move, so its depth changes by that edge's shift.", "With r²SCAN, VASP also relaxed the states that are stable or nearly so in a larger supercell, of 128 atoms whose images lie 16.0 Å apart, and corrected them likewise. That changed their energies by +0.12 eV at +1 and −0.14 eV at −1. The results include those changes, while the structures and any other state's energy are the first cell's. Counting from the valence-band top, the first cell alone gave (+1/0) shallow, under 0.01 eV from the conduction-band bottom by a hydrogen-like model. A still larger cell might move the formation energy by up to as much again, either way.", "The level (+1/0) is shallow: no deeper state of its electron was found by a search that began in PBEsol, and a hydrogen-like model with a calculated band mass of 0.048 free-electron masses binds it by under 0.01 eV. No negative state was found to be stable in the gap (though the crossing (+1/−1) lies only 0.06 eV inside the conduction band).", "At a charge of +1, it has 2 Ge at 2.25 to 2.30 Å, and 2 Ge atoms have moved 0.8 Å away from it.", "At a charge of −1 it or the atoms near it can rearrange, but the best such structure that was found misses being stable by 0.12 eV where it comes nearest: it has 10 Ge at 2.52 to 2.90 Å.", "These energies put the crystal 1 meV per atom above its competing phases of other formulas, which is within the functional's error, so it is taken as level with them, which narrows the chemical potentials' range or fixes them. From its element at 0 K, whatever else that would form, it costs 1.37 eV less.", "Only its likeliest places were calculated, so a lower one may have been missed. With so narrow a gap in r²SCAN the bands are far from parabolic, so the band mass is rough, and so is a shallow level's depth. Only the nearest neighbours are listed, so longer bonds may be left out.", "The functionals r²SCAN, HSE06 and DD-RSH-CAM agree that this defect can turn positive (a donor level), and that it is stable at a charge of +1 and 0. A level counts here however deep it is, and needn't dope the crystal. The one level that can be compared is (+1/0): r²SCAN, HSE06 and DD-RSH-CAM make it shallow by the same hydrogen-like model, and differ by 1% of the gap. These results aren't independent: each hybrid starts from r²SCAN's structures and spins and tries no other charge, and r²SCAN takes HSE06's band edges.", "Across a series of dopants between the atoms in this crystal, r²SCAN, HSE06 and DD-RSH-CAM mostly agree on the trend of the levels that all three give as values. Among 8 dopants, 22 pairs of those levels have the same charges and lie at least 5% of the gap apart in some functional, and all three put 20 of these pairs in the same order. That leaves out any level that one of them doesn't settle, on which they may agree less. On whether a dopant can turn positive, negative, both or neither anywhere in the gap, they agree for 12 of the 14 whose stable charges all three give.", "The remaining notes are on the crystal's structure and ground state.", "In r²SCAN, a gap as narrow as this crystal's is often half the real one, or less."]}, "run_times": {"this_property": ["Our DFT code, r²SCAN single point (2 atoms, 6×6×6 k-mesh): 4 s on 4 vCPUs (Intel Xeon).", "Our DFT code, HSE06 single point with band energies (2 atoms, 7×7×7 k-mesh, bands at 3 k-points): 10 s on 16 vCPUs (AMD EPYC).", "Our DFT code, r²SCAN single point with band energies (2 atoms, 7×7×7 k-mesh, bands at 4 k-points): 5 s on 4 vCPUs (Intel Xeon).", "Our DFT code, r²SCAN DFPT Γ-point phonons, permittivity and Born charges with their ground state (2 atoms, 9×9×9 k-mesh, further k-points of its own for the field's response): 20 s on 4 vCPUs (Intel Xeon).", "pydefect, finite-size charge corrections, 11 runs: 1 to 3 s each on 4 vCPUs (AMD EPYC), summing to 20 s.", "Its runs, timed or not, include those on the perfect crystal, and any on an element, but not those behind its hull of competing phases."]}}